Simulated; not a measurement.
{"formula": "Ba3Ga2SnO8", "space_group": "P-3m1", "property": "band gap", "method": {"name": "HSE06, without phonons or spin–orbit coupling, but for the values that name the coupling", "program": "dft", "known_error": "In our tests on 31 oxides and halides of Zn, Cd, Ga, In, Ge, Sn or Sb, HSE06's gap was nearly always narrower than the measured one, by 0.55 eV on average."}, "notes": ["The change that spin–orbit coupling makes to the gap is from HSE06 made self-consistent with it."], "structure": {"cell": {"a": 5.79, "c": 7.445}, "sites": [["Ba", "1a", 0, 0, 0], ["Ba", "2d", "1/3", "2/3", 0.3334], ["Ga", "2d", "1/3", "2/3", 0.7732], ["Sn", "1b", 0, 0, 0.5], ["O", "2d", "1/3", "2/3", 0.0101], ["O", "6i", 0.1638, 0.8362, 0.6682]], "relaxed_in": "r²SCAN", "starting_structure": "a calculated one from the Alexandria database"}, "values": {"band_gap_eV": 3.94, "gap_type": "indirect", "valence_top_at": "K", "conduction_bottom_at": "Γ", "least_direct_gap_eV": 4.03, "least_direct_gap_at": "Γ", "band_gap_with_spin_orbit_eV": 3.94, "least_direct_gap_with_spin_orbit_eV": 4.0}, "ground_state": {"method": "r²SCAN", "program": "dft", "energy_above_hull_meV_per_atom": 66, "band_gap_eV": 3.0, "band_gap_with_spin_orbit_eV": 3.0, "magnetic_order": "none"}, "run_times": {"this_property": ["HSE06 single point with band energies (14 atoms, 36 k-points, bands at 3 k-points): 19 s on 16 vCPUs (AMD EPYC).", "HSE06 single point (14 atoms, 18 k-points): 8 s on 16 vCPUs (AMD EPYC).", "HSE06+SOC single point (14 atoms, 18 k-points): 39 s on 16 vCPUs (AMD EPYC).", "Together these used 18 vCPU-minutes."]}}